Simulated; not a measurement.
{"formula": "ZrAg", "space_group": "P4/nmm", "property": "relaxed structure and ground state", "method": {"name": "optB86b-vdW", "program": "VASP 6.6.1", "in_general": "The crystal is relaxed with density functional theory in VASP, a plane-wave PAW code, using optB86b-vdW, a nonlocal van der Waals functional, with spin. DFT starts from a learned potential's guess (PET-MAD or PET-OMat) where that lies near the starting structure, and from the starting structure too where the guess goes far. A few collinear magnetic orders are tried wherever a moment survives, and the relaxation keeps the starting symmetry unless such an order lowers it. All this is at 0 K, for perfectly ordered crystals, without zero-point energy, spin–orbit coupling or a Hubbard U. VASP gives the energies, forces and stresses, and our own optimiser moves the atoms and the cell, with the stress corrected for the finite cutoff."}, "values": {"volume_Å3_per_atom": 19.75, "density_g_per_cm3": 8.37, "formation_energy_eV_per_atom": -0.15, "band_gap_eV": 0.0, "magnetic_order": "none"}, "structure": {"origin_choice": 2, "cell": {"a": 3.468, "c": 6.568}, "sites": [["Zr", "2c", 0.25, 0.25, 0.1437], ["Ag", "2c", 0.25, 0.25, 0.6143]], "relaxed_in": "optB86b-vdW", "starting_structure": "a measured one from the Crystallography Open Database", "before_relaxation": {"space_group": "P4/nmm", "origin_choice": 2, "cell": {"a": 3.468, "c": 6.603}, "sites": [["Zr", "2c", 0.25, 0.25, 0.145], ["Ag", "2c", 0.25, 0.25, 0.605]]}}, "measured": ["Measured at an unlisted temperature: a = 3.468 Å and c = 6.603 Å (Acta Chemica Scandinavica, 1952; COD 1509569). The relaxed volume is 0.5% smaller. In the measured cell, the relaxed fractional coordinates put every atom within 0.07 Å of its measured place."], "notes_on_the_results": {"notes": ["Relaxed ZrAg: space group P4/nmm, 4 atoms in the primitive cell, 19.75 Å³ per atom, 8.37 g/cm³", "Neighbours: Zr has 6 Ag (4 at 2.92, 1 at 3.09 and 1 at 3.48 Å) and 8 Zr (4 at 3.09 and 4 at 3.47 Å). Ag has 4 Ag at 2.88 Å and 6 Zr (4 at 2.92, 1 at 3.09 and 1 at 3.48 Å) [4 more Ag at 3.47 Å].", "Formation energy: −0.150 eV per atom, from hcp Zr (space group P6_3/mmc) and fcc Ag (space group Fm-3m).", "Magnetism: no moments. No lower state came from starting with parallel spins.", "Band gap (optB86b-vdW): none, so it is a metal. The density of states at the Fermi level, averaged over about 0.1 eV, is 0.57 per eV per atom."]}, "run_times": {"this_calculation": ["VASP, optB86b-vdW single point, 3 runs (4 atoms, light settings): from 18 s (294 k-points) to 40 s (294 k-points, spin-polarised) on 16 vCPUs, summing to 80 s.", "The learned potential PET-OMat, finite-difference Hessian to precondition DFT's relaxation, 2 runs (4 atoms): 8 to 10 s each on 4 vCPUs (Intel Xeon).", "VASP, optB86b-vdW relaxation, 2 runs (4 atoms): 1.8 min (216 k-points, 4 steps) and 2.5 min (1,352 k-points, 3 steps) on 16 vCPUs.", "VASP, optB86b-vdW single point with band energies (4 atoms, 512 k-points, bands at 152 k-points): 88 s on 16 vCPUs (Intel Xeon).", "Together these used 1.9 vCPU-hours."]}}